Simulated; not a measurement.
{"formula": "LiVF3", "space_group": "R3c", "property": "Bader charges", "method": {"name": "r²SCAN+U (U = 1 eV on V), with Bader's analysis of the density", "program": "our DFT code", "known_error": "In our tests on over 100 crystals, our DFT code's and VASP's mean charges of an element differed by 0.01 e in the median, and by about 0.3 e at most, in perchlorates, where our DFT code's match a calculation with all the electrons."}, "notes": ["A Bader charge is not an oxidation state: in a salt it's usually smaller, and in an alloy it also counts how the atoms share the space.", "Our own script averages the atoms' charges, and gives any maximum of the density on a bond between two like atoms of a non-metal or metalloid to those atoms.", "The remaining notes are on the crystal's structure and ground state.", "In our tests on five chlorides and bromides, the gap in r²SCAN with a U was up to 1.5 eV too narrow. We have tested no fluoride, whose gap may be several eV too narrow.", "r²SCAN+U can choose the wrong magnetic order, or give one to a crystal that really has none."], "values": {"mean_charges_e": {"Li": 0.92, "V": 1.62, "F": -0.84}, "mean_basin_volumes_Å3": {"Li": 3.0, "V": 10.3, "F": 13.7}}, "structure": {"cell": {"a": 5.167, "c": 14.115}, "sites": [["Li", "6a", 0, 0, 0], ["V", "6a", 0, 0, 0.2074], ["F", "18b", 0.0074, 0.3165, 0.1146]], "relaxed_in": "r²SCAN+U (U = 1 eV on V)", "starting_structure": "a calculated one from the Materials Project"}, "ground_state": {"method": "r²SCAN+U", "program": "our DFT code", "energy_above_hull_meV_per_atom": 23, "magnetic_order": "ferromagnetic"}, "notes_on_the_results": {"notes": ["The remaining notes are on the crystal's structure and ground state.", "The gap depends on the magnetic order: on the k-points of the final runs in r²SCAN+U, an order with opposed spins at +1.2 meV per V has a gap about 0.3 eV wider than the given order's."]}, "run_times": {"this_property": ["Our DFT code, r²SCAN+U single point with Bader charges (10 atoms, 432 k-points, spin-polarised): 47 s on 4 vCPUs (Intel Xeon)."]}}